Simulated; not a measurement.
{"formula": "GdAsO3", "space_group": "P2_1/c", "property": "orbital make-up of the electronic states", "method": {"name": "r²SCAN, with Löwdin's projections of the states", "program": "our DFT code", "known_error": "In our tests on 61 crystals, our DFT code and VASP agreed within 0.05 eV on a centre and 1 point on a share nine times in ten, but another choice of orbitals often changes a share by 10 to 60% of itself, and typically moves a centre by 0.1 eV, or by 0.3 for an early metal's d and 0.7 for a metal's p."}, "notes": ["Our DFT code projects the states on free atoms' orbitals, made orthogonal by Löwdin's method, and our own script averages over energy, so counts and shares are approximate.", "A shell's centre is the mean energy of the middle 80% of its filled states, over all its element's atoms, and its marks are the means around their 10% and 90% points. Its count includes its share of the bonds, so a formally empty shell has one too.", "What a shell has below the lowest energy that is counted, as in the 2s bands of N, O and F, is left out, so its count can be short.", "r²SCAN puts Gd's filled 4f states about 3 eV too high, and its empty ones too low.", "Energies are from the valence-band top, and states are counted down to −12 eV, or −17 for As 4s. A shell may have gaps between its marks, so its centre is a mean and needn't be a level. Weight in a distant band can pull a mark far out, and the centre too.", "The shares of the highest filled and the lowest empty state are means over any states that are degenerate with them. Those within 0.3 eV can differ, since a flatter band nearby can outweigh that state.", "The rest of the states lies in shells that aren't named, such as most elements' outer s, or in no orbital, as between the atoms. Most metals' empty p shells aren't projected on, so their neighbours' counts and shares take in part of that weight.", "The d shell of Gd is wide enough to take in part of the neighbours' states, so its weight in the filled states can be too high.", "These states are calculated without spin–orbit coupling, which would split Gd 4f.", "The remaining notes are on the crystal's structure and ground state.", "The gap in r²SCAN is typically 20 to 30% too narrow, by our tests.", "r²SCAN can choose the wrong magnetic order, or give one to a crystal that really has none."], "caution": "The crystal's structure or ground state is in some doubt; see the notes after the results.", "structure": {"cell": {"a": 4.305, "b": 11.526, "c": 6.706, "beta": 128.72}, "sites": [["Gd", "4e", 0.2777, 0.1506, 0.2219], ["As", "4e", 0.278, 0.0706, 0.7425], ["O", "4e", -0.1009, 0.0559, 0.7701], ["O", "4e", 0.0599, 0.1709, 0.4885], ["O", "4e", 0.4373, 0.6754, 0.513]], "relaxed_in": "r²SCAN", "starting_structure": "a calculated one from the Alexandria database"}, "values": {"filled_shells": {"Gd 5d": {"electrons_per_atom": 1.1, "centre_eV": -3.69, "lower_mark_eV": -6.7, "upper_mark_eV": -1.2}, "Gd 4f": {"electrons_per_atom": 7.1, "centre_eV": -3.93, "lower_mark_eV": -4.2, "upper_mark_eV": -3.5}, "As 4s": {"electrons_per_atom": 1.1, "centre_eV": -7.49, "lower_mark_eV": -10.0, "upper_mark_eV": -0.7}, "As 4p": {"electrons_per_atom": 1.7, "centre_eV": -4.44, "lower_mark_eV": -6.5, "upper_mark_eV": -0.7}, "O 2p": {"electrons_per_atom": 4.9, "centre_eV": -3.33, "lower_mark_eV": -6.3, "upper_mark_eV": -1.4}}, "shares_within_0.3_eV_of_the_valence_band_top_percent": {"O 2p": 53, "As 4p": 22, "As 4s": 13, "Gd 5d": 6, "Gd 4f": 1, "the rest": 4}, "shares_within_0.3_eV_of_the_conduction_band_bottom_percent": {"Gd 4f": 96, "As 4p": 1, "O 2p": 1, "Gd 5d": 1, "the rest": 1}, "shares_of_the_highest_filled_state_percent": {"O 2p": 53, "As 4p": 22, "As 4s": 12, "Gd 5d": 8, "Gd 4f": 1, "the rest": 4}, "shares_of_the_lowest_empty_state_percent": {"Gd 4f": 62, "As 4p": 17, "O 2p": 9, "Gd 5d": 6, "the rest": 6}, "other_spins_edge_below_the_valence_band_top_eV": 0.05, "other_spins_edge_above_the_conduction_band_bottom_eV": 0.21, "top_and_bottom_have_opposite_spins": true}, "ground_state": {"method": "r²SCAN", "program": "our DFT code", "energy_above_hull_meV_per_atom": 43, "magnetic_order": "ferromagnetic", "kind_of_order_is_decided_in_this_method": false}, "notes_on_the_results": {"notes": ["The remaining notes are on the crystal's structure and ground state.", "The crystal's relaxation moved far from the starting structure.", "The magnetic order is undecided, since the lowest states are too close to rank with confidence.", "The gap depends on the order: in r²SCAN and on the same k-points, another state, with opposed spins and no net moment, has a gap that is 0.08 eV wider."]}, "run_times": {"this_property": ["Our DFT code, r²SCAN single point with density of states (20 atoms, 90 k-points, 715-point k-mesh for the density of states, spin-polarised): 2.8 min on 16 vCPUs (Intel Xeon)."]}}